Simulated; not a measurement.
{"formula": "ScCo6Ge4Si2", "space_group": "P6/mmm", "property": "plasma frequency and Fermi velocity", "method": {"name": "r²SCAN", "program": "The DFT code and BoltzTraP2 26.3.1", "known_error": "In our tests on 28 metals, its plasma frequencies missed the measured ones by 13% in the median and were mostly too high, most of all in the magnets Fe and FeSn, at 1.7 and 2.6 times the measured."}, "notes": ["BoltzTraP2 interpolated the bands from 630 irreducible k-points. The sums over the Fermi surface are at 300 K, without spin–orbit coupling. The plasma frequency is Drude's, unscreened. All electrons are taken to have one mean free path λ, which isn't calculated. Correlations that make electrons heavier are left out.", "The remaining notes are on the crystal's structure and ground state.", "r²SCAN puts the magnetic metals Cr, Fe and Co too low in energy beside many of their compounds, so one that has been made can seem unstable, most of all where that element is among its competing phases."], "values": {"plasma_frequency_eV": 3.44, "rms_fermi_velocity_1e5_m_per_s": 4.05, "resistivity_times_mean_free_path_1e-16_ohm_m2": 18.8, "lowest_plasma_frequency_eV": 2.05, "highest_plasma_frequency_eV": 5.21, "resistivity_times_mean_free_path_along_best_axis_1e-16_ohm_m2": 8.64, "resistivity_times_mean_free_path_along_worst_axis_1e-16_ohm_m2": 45.9}, "structure": {"cell": {"a": 4.956, "c": 7.597}, "sites": [["Sc", "1a", 0, 0, 0], ["Co", "6i", 0.5, 0, 0.2574], ["Ge", "2c", "1/3", "2/3", 0], ["Ge", "2e", 0, 0, 0.3427], ["Si", "2d", "1/3", "2/3", 0.5]], "relaxed_in": "r²SCAN", "starting_structure": "a calculated one, made by putting other elements into a structure from the Materials Project or the Crystallography Open Database and relaxing it with the learned potential PET-OMat"}, "ground_state": {"method": "r²SCAN", "program": "dft", "energy_above_hull_meV_per_atom": 58, "magnetic_order": "none"}, "notes_on_the_results": {"notes": ["The plasma frequency is 2.05 eV in the ab plane and 5.21 along c, with a root mean square of 3.44. On their own k-mesh, these sums have 0.34 states per eV and atom at the Fermi level.", "The resistivity times λ is 45.9 × 10⁻¹⁶ Ω m² in the ab plane and 8.64 along c, with a harmonic mean of 18.8."]}, "run_times": {"this_property": ["r²SCAN single point with band energies (13 atoms, 384 k-points, bands at 56 k-points): 26 s on 4 vCPUs (AMD EPYC).", "r²SCAN single point with band energies, 6 runs (13 atoms, 384 k-points): from 7 s (bands at 280 k-points) to 26 s (bands at 630 k-points) on 16 vCPUs (AMD EPYC), summing to 1.8 min.", "BoltzTraP2, band interpolation and Boltzmann transport, 4 runs (13 atoms, 7 bands): from 5 s (56 irreducible k-points) to 8 s (630 irreducible k-points) on 4 vCPUs (Intel Xeon), summing to 24 s.", "Together these used 32 vCPU-minutes."]}}